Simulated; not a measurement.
{"formula": "Cu2MgSnS4", "space_group": "I-42m", "property": "point defect", "of": {"defect": "N on S's site"}, "method": {"name": "r²SCAN supercell at one k-point, searched from several starting structures in PBEsol, corrected for its size, and set against HSE06's band edges", "program": "VASP 6.6.1, with our DFT code for the band edges and the permittivity, and pydefect 0.10.1 for the correction", "known_error": "Twenty-four acceptors' levels were 0.26 eV from measured ones on average, and mostly too deep; formation energies were 0.5 eV off for Schottky and Frenkel pairs, nearly all in halides, and a like calculation of neutral oxygen vacancies was 0.8 eV off."}, "notes": ["Charges from +1 to −1 were calculated, in a supercell of 48 atoms whose images lie 10.3 Å apart. There, at one mean-value k-point, away from Γ, VASP relaxed ten defect structures with PBEsol, and then, with r²SCAN, the best at each charge that the defect held. A relaxation stops, often at its first step in the second functional, once it is predicted to gain under 4 meV more in the first or 8 meV in the second, and that gain is counted. One that runs out of steps may have up to 50 meV left. The size correction (after Kumagai and Oba) uses a static permittivity of 9.9 to 10.2 by axis.", "N₂ is taken as no richer than at 1000 K and 1 bar, and all else is at 0 K.", "The remaining notes are on the crystal's structure and ground state.", "r²SCAN puts Cu's and Ag's filled d levels too high, so such a compound's gap is typically 0.6 to 1.1 eV too narrow, and can close."], "caution": "Some of these results are doubtful; see the notes after them.", "structure": {"cell": {"a": 5.523, "c": 10.813}, "sites": [["Cu", "4d", 0, 0.5, 0.25], ["Mg", "2a", 0, 0, 0], ["Sn", "2b", 0, 0, 0.5], ["S", "8i", 0.2484, 0.2484, 0.3641]], "relaxed_in": "r²SCAN", "starting_structure": "a calculated one, made by putting other elements into a structure from the Materials Project or the Crystallography Open Database and relaxing it with the learned potential PET-OMat"}, "values": {"host_band_gap_eV": 1.48, "stable_charges": [0, -1], "transition_levels": [{"charges": "0/-1", "above_valence_band_eV": 0.21, "below_conduction_band_eV": 1.27, "kind": "probably a shallow acceptor"}], "formation_energy_with_fermi_level_at_valence_band_top_eV": {"0": 3.17, "-1": 3.38}, "formation_energy_with_fermi_level_in_mid_gap_eV": 2.64, "growth_for_these_energies": {"favours_the_defect": "most", "chemical_potentials_from_elements_at_0_K_eV": {"N": -1.03, "S": -0.84}, "in_equilibrium_with": ["the phases into which the crystal would decompose, in its place", "elemental Cu", "N₂ gas at 1000 K and 1 bar", "solid SnS from the Materials Project", "solid Cu₃SnS₄ from Alexandria"]}, "unpaired_electrons": {"0": 1, "-1": 0}}, "ground_state": {"method": "r²SCAN", "program": "our DFT code", "energy_above_hull_meV_per_atom": 19, "magnetic_order": "none"}, "notes_on_the_results": {"notes": ["Aligned by the mean electrostatic potential, HSE06's valence-band top lies 0.73 eV below r²SCAN's, and its conduction-band bottom 0.11 eV above r²SCAN's, whose gap is 0.64 eV with the supercell's settings. These values leave out spin–orbit coupling, which narrows the ground state's gap by 0.03 eV. Unless it is said below, a deep level stays put while those edges move, so its depth changes by that edge's shift.", "At a charge of 0 the hole has a wide orbital made of the band's own states, so that hole's energy is counted from the valence-band top, and moves with it from r²SCAN to HSE06.", "At a charge of −1, it has 2 Cu at 1.98 Å, 1 Mg at 2.02 Å and 1 Sn at 2.02 Å, where S had 2 Cu at 2.31 Å, 1 Sn at 2.43 Å and 1 Mg at 2.45 Å. At a charge of 0, with one unpaired electron and 41% of the atoms' spin on two Cu and one N, it has 2 Cu at 1.97 Å, 1 Sn at 2.03 Å and 1 Mg at 2.04 Å, where S had 2 Cu at 2.31 Å, 1 Sn at 2.43 Å and 1 Mg at 2.45 Å.", "These energies put the crystal 19 meV per atom above its competing phases of other formulas, which is within the functional's error, so it is taken as level with them, which narrows the chemical potentials' range or fixes them.", "The following capture's numbers are only for information, and aren't settled, since a carrier has a wide orbital, which so small a cell confines. At a charge of 0 the defect can capture an electron from the conduction-band bottom, which frees 1.27 eV. The atoms then move, by 1.1 amu^½ Å in mass-weighted distance, and give 0.07 eV to phonons, so the emission peaks at 1.20 eV. Of that relaxation, 0.05 eV is the correction for the cell's size, mostly for the ions' polarisation beyond it. The motion and its forces are only those within the cell. They relax too little within the cell for the phonons' energy to be told from noise, but by a classical estimate the band is 0.14 eV wide at half its height at 300 K. As it came, that energy is 32 meV, for a Huang–Rhys factor of 2.1, which is only for information. The two states' parabolas cross 5.5 eV up, which is the classical barrier to capture without light. Any error in HSE06's gap passes into these energies.", "With the Fermi level at the valence-band top, the formation energy is 4.37 eV at a charge of +1. By these runs that charge is never stable, and in a larger cell the defect may not keep it.", "The level (0/−1) is probably shallow, since nearly all of its depth is the correction for the cell's size. Only the nearest neighbours are listed, so longer bonds may be left out."]}, "run_times": {"this_property": ["Our DFT code, HSE06 single point with band energies (8 atoms, 5×5×5 k-mesh, bands at 1 k-point): 47 s on 16 vCPUs (AMD EPYC).", "Our DFT code, r²SCAN single point with band energies (8 atoms, 147 k-points, bands at 4 k-points): 9 s on 4 vCPUs (AMD EPYC).", "Our DFT code, r²SCAN DFPT Γ-point phonons, permittivity and Born charges with their ground state (8 atoms, 245 k-points, 980-point k-mesh for the density and further k-points of its own for the field's response): 80 s on 16 vCPUs (AMD EPYC).", "pydefect, finite-size charge corrections, 11 runs: 1 to 3 s each on 4 vCPUs, summing to 18 s.", "Its runs, timed or not, include those on the perfect crystal, and any on an element, but not those behind its hull of competing phases."]}}